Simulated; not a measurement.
{"formula": "KGaPaCl6", "space_group": "P-31c", "property": "effective masses", "method": {"name": "r²SCAN+rVV10 without spin–orbit coupling or phonons, as the bare bands' conductivity masses, averaged over each edge's carriers at 300 K", "program": "The DFT code and BoltzTraP2 26.3.1"}, "notes": ["A carrier's mass is the harmonic mean over directions.", "The distance to the next band is the least at one k-point, among the states within 0.1 eV of the edge.", "A density-of-states mass is that of one band with both spins which would hold as many carriers.", "The moments are held in their order, which a real crystal may have lost at 300 K. Another order, even of nearly the same energy, can halve or double a heavy mass.", "Values are capped at 50 mₑ. A heavier mass is only rough, and the interpolation's noise can make it far too light.", "In reality an actinide's 5f bands are much changed by spin–orbit coupling and by correlation, which are left out, so the figures for any edge that is made of them are only a rough guide.", "The remaining notes are on the crystal's structure and ground state.", "Few compounds of Pa have been made, so a missing competing phase is likelier than usual.", "A partly filled 5f shell has several states in r²SCAN, and a calculation can end in one that is up to 0.1 eV per atom above the lowest, with another gap and another ranking of the magnetic orders.", "r²SCAN puts the filled 5f levels of protactinium too high and the empty ones too low, so the real gap may be much wider than r²SCAN's, as it was by 1.5 to 2 eV in our tests of three dioxides.", "With spin–orbit coupling a gap in r²SCAN+rVV10 is usually too narrow, so it needn't be nearer the real one than the gap without.", "r²SCAN+rVV10 can choose the wrong magnetic order, or give one to a crystal that really has none."], "caution": "Some of these results are doubtful; see the notes after them.", "structure": {"cell": {"a": 7.43, "c": 12.184}, "sites": [["K", "2b", 0, 0, 0], ["Ga", "2c", "1/3", "2/3", 0.25], ["Pa", "2d", "2/3", "1/3", 0.25], ["Cl", "12i", 0.0322, 0.3764, 0.6282]], "relaxed_in": "r²SCAN+rVV10", "starting_structure": "a calculated one from the Alexandria database"}, "values": {"electron_mass_mₑ": "over 50", "electron_masses_by_direction_mₑ": {"in the ab plane": "over 50", "along c": "over 50"}, "electron_density_of_states_mass_mₑ": 25, "effective_density_of_conduction_states_at_300_K_per_cm3": 3.2e+21, "conduction_bottom_at": "Γ", "distance_to_the_next_conduction_band_of_its_spin_eV": 0.0, "distance_to_the_conduction_bottom_of_the_other_spin_eV": 0.34, "hole_mass_mₑ": "over 50", "hole_masses_by_direction_mₑ": {"in the ab plane": "over 50", "along c": "over 50"}, "hole_density_of_states_mass_mₑ": 25, "effective_density_of_valence_states_at_300_K_per_cm3": 3.2e+21, "valence_top_at": "Γ", "distance_to_the_next_valence_band_of_its_spin_eV": 0.0, "distance_to_the_valence_top_of_the_other_spin_eV": 1.92}, "ground_state": {"method": "r²SCAN+rVV10", "program": "dft", "energy_above_hull_meV_per_atom": 70, "magnetic_order": "ferromagnetic", "kind_of_order_is_decided_in_this_method": false}, "notes_on_the_results": {"notes": ["Electrons, whose edge lies at Γ: 120 mₑ in the ab plane and 94 along c, with a harmonic mean of 110. Their density-of-states mass, that of one band with both spins which would hold as many carriers as all their valleys do, is 25.2 mₑ. Two bands of one spin meet at the edge, to within 5 meV. The other spin's edge lies about 0.34 eV higher.", "Holes, whose edge lies at Γ: 36000 mₑ in the ab plane and 20000 along c, with a harmonic mean of 29000. Their density-of-states mass, that of one band with both spins which would hold as many carriers as all their valleys do, is 25.3 mₑ. Two bands of one spin meet at the edge, to within 5 meV. The other spin's edge lies about 1.92 eV lower.", "HSE06 puts the conduction bottom at M, so the electrons' masses may differ from these.", "HSE06 puts the valence top at M, so the holes' masses may differ from these.", "The gap of these bands, 1.36 eV, is well under HSE06's, 3.47, so their edges may be other states than the real ones, or have other shapes.", "The interpolation failed our checks on a uniform k-mesh of 144 points, so these masses are from one of 847, with any finer points near the band edges.", "A check of the slopes at some points suggests that the interpolation makes the electrons about 8% too heavy.", "The remaining notes are on the crystal's structure and ground state.", "The ground state's moments on protactinium are the spins alone, without the orbital moments that spin–orbit coupling brings. The real moments on protactinium, and their order, may be quite different, or they may vanish.", "The magnetic order is undecided, since the lowest states are too close to rank with confidence. The spins lie 7.4 Å or more apart and hardly couple, so they would be paramagnetic at all but the lowest temperatures."], "on_the_method": {"known_error": "We have no test on magnets or on bands as narrow as its electrons' and holes', whose masses depend strongly on the functional, and whose real carriers often hop as small polarons."}}, "run_times": {"this_property": ["r²SCAN+rVV10 single point with band energies, 13 runs (18 atoms, 75 k-points, spin-polarised): from 9 s (bands at 1 k-point) to 2.3 min (bands at 320 k-points) on 16 vCPUs, summing to 14 min.", "BoltzTraP2, band interpolation and Boltzmann transport, 3 runs (18 atoms, 20 bands): from 6 s (24 irreducible k-points) to 6 s (221 irreducible k-points) on 4 vCPUs, summing to 18 s.", "Together these used 3.8 vCPU-hours."]}}